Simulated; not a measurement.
{"reaction": "Mo(cod)(CO)4 → Mo(CO)4 + cod", "what": "Loss of cod from tetracarbonyl(1,5-cyclooctadiene)molybdenum as a neutral molecule, in the gas", "ligands": {"cod": "1,5-cyclooctadiene", "CO": "carbonyl"}, "about": "Each species is calculated as one uncharged molecule in vacuum, in its lowest form found, whatever its form in a real solid, liquid or vapour. Molecules are chosen to fill series, and some have never been made.", "series": ["Loss of L from Mo(CO)4L as a neutral molecule, in the gas"], "method": {"program": "The DFT code, in Gaussian basis sets, with all electrons and scalar relativity (X2C).", "structures": "Shapes, conformers and spins were searched with the learned potential OrbMol-v2. The lowest few of each spin were then relaxed in PBE0-D3(BJ), which also gave the harmonic vibrations. That used x2c-TZVPPall on C and H, and the energies' basis on other atoms.", "energies": "Single points on those structures, each with a search for lower electronic states, in x2c-TZVPPall (quadruple zeta from K on) with added diffuse functions, and with no counterpoise correction. Open shells are unrestricted, and so is a singlet where that lowers it. Each species has the spin that is lowest in ωB97M-V, which is the main method. ωB97M(2) is a double hybrid. Its second-order term can fail badly for a partly filled d shell, above all in the first row.", "CCSD(T)": "On restricted Hartree–Fock orbitals, in x2c-TZVPPall, plus MP2's change on going to x2c-QZVPPall with added diffuse functions. Hf to Hg instead have cc-pwCVTZ-PP and cc-pwCVQZ-PP, with core potentials. The valence is correlated, with any shells just under it, and the rest is frozen. It isn't extrapolated to a complete basis.", "thermal_terms": "An ideal gas at 1 bar, of rigid rotors with PBE0-D3(BJ)'s unscaled harmonic vibrations. The entropy of modes under about 100 cm⁻¹ is damped by Grimme's formula. Only one conformer counts, so entropies and free energies of floppy molecules are rough. All the methods share these terms, and the spin–orbit shift.", "charges_and_bond_orders": "Intrinsic charges and spin populations come from the DFT code's own form of intrinsic atomic orbitals, and bond orders are Wiberg–Mayer indices in similar orbitals.", "spin_orbit_coupling": "Its shift is that of self-consistent two-component PBE0, in a triple-zeta basis with spin–orbit core potentials on heavy atoms. A light degenerate radical has its first-order lowering instead, and a free F, Cl or Br atom has its hydride's shift plus that lowering (an atom's from the DFT code's built-in PBE atom)."}, "check_against_measurements": "This reaction counts as unchecked, as the check had too few cases like it. On 25 measured binding enthalpies of neutral ligands (mostly CO on transition metals, and amines and ethers on group 13), ωB97M-V is off by a mean of 13 kJ/mol (12%), and misses the marks that were set beforehand.", "check_of_the_search": "Of 139 random reactions that were searched again, with 2.5 times the effort and other random starts, 0 of 263 species and 2 of 32 saddles came out over 4 kJ/mol lower. The largest fall in a barrier was 41 kJ/mol (13%). The reaction enthalpies moved by a mean of 0.1 kJ/mol (0.04%). That leaves out 1 whose repeat hadn't ended.", "products_less_reactants": {"enthalpy_at_298_K_kJ_per_mol": {"ωB97M-V": 229.9, "PBE0-D3(BJ)": 224.6, "r²SCAN-D4": 220.5, "ωB97M(2)": 254.9, "CCSD(T)": 241.8}, "agreement": "The 5 values agree on its sign. They span 34 kJ/mol, or 15% of ωB97M-V's.", "its_parts_kJ_per_mol": {"ωB97M-V electronic energy": 236.1, "spin–orbit shift": -0.1, "PBE0-D3(BJ) zero-point energy": -7.5, "heating to 298 K": 1.5}, "PBE0-D3(BJ)_entropy_at_298_K_J_per_mol_K": 209, "ωB97M-V_Gibbs_energy_at_1_bar_kJ_per_mol": {"298 K": 168, "500 K": 124, "700 K": 82}, "D3(BJ)_dispersion's_part_of_PBE0's_value_kJ_per_mol": 35.5}, "the_broken_bond_in_PBE0-D3(BJ)": {"ligand": "cod", "binds": "by 4 of its 4 possible donor atoms", "distances_Å": {"Mo–C": [2.426, 2.426, 2.438, 2.438]}, "sum_of_those_bonds'_orders": 1.05, "ligand's_intrinsic_charge_e": -0.04, "ligand's_Bader_charge_e": -0.12, "electronic_energy_to_part_the_unrelaxed_fragments_kJ_per_mol": 306, "their_relaxation_afterwards_kJ_per_mol": {"the rest": -13, "the ligand": -61}}, "ceilings_on_the_rate": {"method": "A rough ceiling, as no path was searched: the equilibrium constant, times the rate at which the two products would rejoin if every collision of hard spheres 5 Å across did so, and at most kT/h. A barrier to rejoining, a change of spin or the need to line up makes the real rate lower, perhaps by powers of ten. It's the forward rate alone, in the high-pressure limit, so a small molecule at a reactor's pressure can be far slower, and a surface far faster. The rates aren't checked against measurements, and an error of 10 kJ/mol changes one 8-fold at 300 °C. The methods share their entropies, whose error can be tenfold too, and isn't in the spread.", "200 °C": {"log10_of_the_rate_per_s": {"ωB97M-V": -4.7, "PBE0-D3(BJ)": -4.1, "r²SCAN-D4": -3.7, "ωB97M(2)": -7.5, "CCSD(T)": -6.0}, "spread_across_methods_in_powers_of_ten": 3.8, "in_ωB97M-V": {"set_by": "the products' parting", "ΔH_kJ_per_mol": 228, "log10_of_the_prefactor_of_exp(−ΔH/RT)_per_s": 20.4}}, "300 °C": {"log10_of_the_rate_per_s": {"ωB97M-V": -0.3, "PBE0-D3(BJ)": 0.2, "r²SCAN-D4": 0.5, "ωB97M(2)": -2.6, "CCSD(T)": -1.4}, "spread_across_methods_in_powers_of_ten": 3.1, "in_ωB97M-V": {"set_by": "the products' parting", "ΔH_kJ_per_mol": 226, "log10_of_the_prefactor_of_exp(−ΔH/RT)_per_s": 20.3}}, "400 °C": {"log10_of_the_rate_per_s": {"ωB97M-V": 2.8, "PBE0-D3(BJ)": 3.2, "r²SCAN-D4": 3.5, "ωB97M(2)": 0.8, "CCSD(T)": 1.8}, "spread_across_methods_in_powers_of_ten": 2.7, "in_ωB97M-V": {"set_by": "the products' parting", "ΔH_kJ_per_mol": 225, "log10_of_the_prefactor_of_exp(−ΔH/RT)_per_s": 20.2}}}, "species": [{"species": "Mo(cod)(CO)4", "name": "tetracarbonyl(1,5-cyclooctadiene)molybdenum", "formula": "C12H12MoO4", "spin": "singlet", "spins_tried": ["singlet", "triplet", "quintet"], "starts_relaxed": {"by the learned potential": 36, "by DFT, until clearly higher": 4}, "in_PBE0-D3(BJ)": {"bonds_to_the_centre": [{"ligand": "cod", "count": 1, "binds": "by 4 of its 4 possible donor atoms", "distances_Å": {"Mo–C": [2.426, 2.426, 2.438, 2.438]}, "sum_of_those_bonds'_orders": 1.05, "ligand's_intrinsic_charge_e": -0.04}, {"ligand": "CO", "count": 2, "distances_Å": {"Mo–C": 2.032}, "bond_order": 0.8, "relaxed_force_constant_N_per_m": 221, "ligand's_intrinsic_charge_e": -0.07}, {"ligand": "CO", "count": 2, "distances_Å": {"Mo–C": 1.975}, "bond_order": 1.05, "relaxed_force_constant_N_per_m": 266, "ligand's_intrinsic_charge_e": -0.08}], "angles_degrees": {"C–Mo–C": [85, 86, 92, 168], "C–Mo–cod": [96, 134]}, "centre's_charge_e": {"intrinsic": 0.34, "Bader": 1.27}, "dipole_moment_D": 5.45, "highest_filled_level_eV": -6.0, "orbital_gap_eV": 4.93, "zero_point_energy_kJ_per_mol": 570.2, "entropy_at_298_K_J_per_mol_K": 540, "strongest_harmonic_infrared_bands_[cm⁻¹,km/mol]": [[601, 99], [656, 73], [2025, 1304], [2055, 2305], [2138, 634]], "atoms_Å": "Mo 0.000 0.000 0.000; C -0.869 -2.235 2.319; C -0.963 -0.861 2.996; C -1.234 0.291 2.069; C -2.174 0.282 1.066; C -3.113 -0.877 0.819; C -2.618 -1.939 -0.173; C -1.128 -2.138 -0.207; C -0.328 -2.239 0.907; H -0.231 -2.876 2.930; H -1.849 -2.715 2.311; H -0.031 -0.659 3.525; H -1.743 -0.889 3.768; H -0.874 1.257 2.408; H -2.482 1.244 0.672; H -4.059 -0.478 0.451; H -3.342 -1.342 1.780; H -3.101 -2.899 0.052; H -2.948 -1.671 -1.177; H -0.729 -2.510 -1.144; H 0.655 -2.672 0.768; C -1.189 0.310 -1.618; O -1.801 0.524 -2.557; C 1.407 -0.485 -1.299; O 2.220 -0.778 -2.053; C 1.484 -0.082 1.386; O 2.361 -0.089 2.116; C 0.429 1.922 -0.147; O 0.669 3.041 -0.224"}}, {"species": "Mo(CO)4", "name": "tetracarbonylmolybdenum", "formula": "C4MoO4", "spin": "singlet", "spins_tried": ["singlet", "triplet", "quintet"], "starts_relaxed": {"by the learned potential": 42, "by DFT, until clearly higher": 6}, "in_PBE0-D3(BJ)": {"bonds_to_the_centre": [{"ligand": "CO", "count": 2, "distances_Å": {"Mo–C": 1.911}, "bond_order": 1.3, "relaxed_force_constant_N_per_m": 342, "ligand's_intrinsic_charge_e": -0.05}, {"ligand": "CO", "count": 2, "distances_Å": {"Mo–C": 2.038}, "bond_order": 0.85, "relaxed_force_constant_N_per_m": 198, "ligand's_intrinsic_charge_e": -0.07}], "angles_degrees": {"C–Mo–C": [86, 87, 173]}, "centre's_charge_e": {"intrinsic": 0.25, "Bader": 1.18}, "dipole_moment_D": 4.45, "highest_filled_level_eV": -6.75, "orbital_gap_eV": 3.9, "zero_point_energy_kJ_per_mol": 87.9, "entropy_at_298_K_J_per_mol_K": 400, "strongest_harmonic_infrared_bands_[cm⁻¹,km/mol]": [[391, 79], [2010, 1259], [2045, 637], [2064, 2414], [2163, 51]], "atoms_Å": "Mo 0.000 0.000 0.000; C 0.485 1.408 -1.197; O 0.784 2.239 -1.933; C 1.917 0.045 0.688; O 3.025 0.082 0.955; C 0.604 -1.202 -1.356; O 0.975 -1.909 -2.184; C -1.821 -0.027 -0.914; O -2.778 -0.035 -1.533"}}, {"species": "cod", "name": "1,5-cyclooctadiene", "formula": "C8H12", "smiles": "C1=C\\CC/C=C\\CC/1", "spin": "singlet"}], "run_times": ["search over shapes, conformers and spins, with the learned potential OrbMol-v2, 3 runs (9 to 29 atoms): 30 to 155 s each on 4 vCPUs (AMD EPYC, Intel Xeon).", "PBE0-D3(BJ) relaxations and vibrations, in the DFT code (29 atoms): 1,661 s on 16 vCPUs (AMD EPYC).", "single points in four functionals, with PBE0's charges and bond orders, in the DFT code (29 atoms): 313 s on 16 vCPUs (AMD EPYC).", "PBE0-D3(BJ) relaxations and vibrations, in the DFT code (9 atoms): 913 s on 4 vCPUs (AMD EPYC).", "single points in four functionals, with PBE0's charges and bond orders, in the DFT code (9 atoms): 248 s on 4 vCPUs (AMD EPYC).", "PBE0-D3(BJ) relaxations and vibrations, in the DFT code (20 atoms): 44 s on 8 vCPUs (AMD EPYC).", "single points in four functionals, with PBE0's charges and bond orders, in the DFT code (20 atoms): 51 s on 8 vCPUs (AMD EPYC).", "PBE0 single points without and with spin–orbit coupling, in the DFT code (29 atoms): 28 s on 16 vCPUs (AMD EPYC).", "CCSD(T) in a triple-zeta basis, and MP2 in a quadruple-zeta one, in the DFT code (29 atoms): 134 s on one H200.", "PBE0 single points without and with spin–orbit coupling, in the DFT code (9 atoms): 11 s on 4 vCPUs (AMD EPYC).", "CCSD(T) in a triple-zeta basis, and MP2 in a quadruple-zeta one, in the DFT code, 2 runs (9 to 20 atoms): 107 to 336 s each on 16 vCPUs (AMD EPYC).", "PBE0 single points without and with spin–orbit coupling, in the DFT code (20 atoms): 7 s on 8 vCPUs (AMD EPYC).", "PBE0-D3(BJ) single points of the two unrelaxed fragments, in the DFT code (9 atoms): 15 s on 8 vCPUs (AMD EPYC)."]}